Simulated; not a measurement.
{"formula": "Ti2InC", "space_group": "P6_3/mmc", "property": "a first look at the phonon spectrum and its stability", "method": {"name": "harmonic phonons in a learned potential, starting from the crystal as relaxed in r²SCAN", "program": "the learned potential PET-OMat", "settings": {"potential": "PET-OMat"}, "run_in": "PET-OMat", "by_quantity": ["standard entropy: PET-OMat, harmonic, on a structure that the potential relaxed and DFT didn't, at 298 K", "heat capacity: PET-OMat, harmonic, at constant volume, on a structure that the potential relaxed and DFT didn't, at 298 K", "highest phonon at Γ without LO–TO splitting: PET-OMat, harmonic, on a structure that the potential relaxed and DFT didn't"], "in_general": "The potential, and not DFT, relaxes the crystal. Force constants come from moving each atom in a supercell. A potential has no electric fields or spins, so the LO–TO splitting is missing. In PET-MAD, 14 of 217 non-magnetic crystals known at room temperature have imaginary modes, and nine in ten of the stable ones' entropies lie within 8% of measured ones (CRC Handbook; Robie and Hemingway, 1995). The potential gives the forces, and no DFT is run. Our own scripts relax the crystal, and find the force constants and frequencies at the calculated wavevectors. phonopy interpolates, and the scripts sum over its modes."}, "notes": ["Dispersion: every mode's frequency in cm⁻¹ along three lines from Γ, in the reciprocal axes of the conventional cell, up to the wave that doubles the primitive cell. A point with * is interpolated."], "values": {"has_no_imaginary_phonon_by_a_learned_potential": true, "lowest_optical_phonon_at_Γ_(negative_if_imaginary)_by_a_learned_potential_in_cm⁻¹": 61, "highest_phonon_at_Γ_without_the_LO_shift_by_a_learned_potential_in_cm⁻¹": 627, "lowest_phonon_among_the_waves_that_double_the_cell_(negative_if_imaginary)_by_a_learned_potential_in_cm⁻¹": 39, "most_imaginary_phonon_(negative_or_0_if_there_is_none)_by_a_learned_potential_in_cm⁻¹": 0, "top_of_the_phonon_spectrum_by_a_learned_potential_in_cm⁻¹": 644, "mean_phonon_frequency_by_a_learned_potential_in_cm⁻¹": 304, "ratio_of_the_lowest_phonon_gap's_upper_edge_to_its_lower_(1_if_there_is_no_gap)_by_a_learned_potential": 1.03, "zero-point_energy_by_a_learned_potential_in_meV_per_atom": 56.5, "vibrational_entropy_at_298_K_by_a_learned_potential_in_J/(K·mol_of_atoms)": 23.2, "harmonic_heat_capacity_at_298_K_by_a_learned_potential_in_J/(K·mol_of_atoms)": 20.3}, "structure": {"cell": {"a": 3.132, "c": 14.138}, "sites": [["Ti", "4f", "1/3", "2/3", 0.5785], ["In", "2c", "1/3", "2/3", 0.25], ["C", "2a", 0, 0, 0]], "relaxed_in": "r²SCAN", "starting_structure": "a calculated one from the Materials Project"}, "notes_on_the_results": {"notes": ["Harmonic phonons in the learned potential PET-OMat, which learned PBE, from moving each atom in a supercell at least 10 Å across. The potential itself relaxed the crystal, to 15.21 Å³ per atom, and every value here is for that structure, which DFT didn't relax.", "Stability: no mode is imaginary at the wavevectors that were calculated, and the interpolation finds none between them, though it can miss a weak instability to a uniform strain.", "At Γ the optical modes are at 61 (×2), 77 (×2), 90 (×2), 124, 143, 190, 252 (×2), 254 (×2), 351, 362, 567, 573, 627 (×2) and 627 (×2) cm⁻¹. The whole spectrum's top is 644 cm⁻¹.", "On the zone's boundary, where a wave doubles the cell, the lowest mode at each point is 39 cm⁻¹ at A, 77 cm⁻¹ at M and 77 cm⁻¹ at L. The softest has 60% of its kinetic energy on In and 35% on Ti, and moves the atoms mostly perpendicular to c. In moves furthest.", "Branches, with each element's share of their kinetic energy: 16 from 0 to 307 cm⁻¹ (60% Ti, 37% In); 2 from 316 to 362 cm⁻¹ (99% Ti); 2 from 542 to 573 cm⁻¹ (91% C); 4 from 619 to 644 cm⁻¹ (93% C). The widest gap between them spans 180 cm⁻¹. The lowest gap runs from 307 to 316 cm⁻¹, and the frequency of its upper edge is 1.03 times that of its lower edge.", "The mean frequency is 304 cm⁻¹. By element it is 266 for Ti, 110 for In and 574 for C. At 298 K the root-mean-square displacement along one axis, averaged over all directions, is 0.060 Å for Ti, 0.082 Å for In and 0.066 Å for C.", "The zero-point energy is 56.5 meV per atom, and the vibrational free energy, with it, is 23 meV per atom at 298 K, −77 at 600 K and −265 at 1000 K. At 298 K the entropy is 23.2 and the heat capacity at constant volume 20.3 J/(K·mol of atoms), which is 81% of 3R. These leave out anharmonicity, thermal expansion and any part of the electrons or spins.", "Along (ζ, 0, 0), ζ = 0: 0 (×3), 61 (×2), 77 (×2), 90 (×2), 124, 143, 190, 252 (×2), 254 (×2), 351, 362, 567, 573, 627 (×2), 627 (×2); ζ = 1/8*: 50, 54, 65, 73, 76, 109, 110, 112, 137, 149, 151, 181, 255, 256, 263, 267, 346, 357, 568, 572, 623, 623, 625, 626; ζ = 1/4*: 69, 72, 101, 104, 110, 119, 165, 166, 171, 178, 217, 221, 259, 260, 282, 287, 334, 344, 564, 567, 621, 622, 622, 622; ζ = 3/8*: 75, 76, 118, 121, 132, 134, 204, 205, 212, 213, 256, 256, 256, 257, 298, 302, 324, 332, 554, 554, 620, 620, 634, 635; ζ = 1/2: 77, 77, 118, 122, 143, 143, 222, 227, 241, 242, 243, 243, 259, 262, 303, 307, 322, 328, 546, 547, 619, 620, 643, 644.", "Along (ζ, ζ, 0), ζ = 0: as above; ζ = 1/6: 79, 82, 110, 111, 115, 120, 175, 181, 183, 189, 235, 239, 264, 265, 285, 290, 330, 339, 561, 563, 621, 621, 625, 625; ζ = 1/4*: 102, 104, 120, 121, 132, 133, 213, 215, 231, 235, 255, 257, 289, 289, 291, 296, 319, 323, 548, 548, 631, 631, 634, 635; ζ = 1/3: 121 (×2), 122 (×2), 129, 130, 229, 232, 252 (×2), 254 (×2), 294 (×2), 299 (×2), 316, 318, 542, 542, 637 (×2), 639 (×2); ζ = 1/2: 77, 77, 118, 122, 143, 143, 222, 227, 241, 242, 243, 243, 259, 262, 303, 307, 322, 328, 546, 547, 619, 620, 643, 644.", "Along (0, 0, ζ), ζ = 0: as above; ζ = 1/8*: 10 (×2), 19, 59 (×2), 78 (×2), 90 (×2), 117, 149, 189, 252 (×2), 254 (×2), 351, 362, 568, 572, 627 (×2), 627 (×2); ζ = 1/4*: 20 (×2), 37, 54 (×2), 81 (×2), 89 (×2), 104, 158, 186, 252 (×2), 254 (×2), 352, 360, 568, 572, 627 (×2), 627 (×2); ζ = 3/8*: 30 (×2), 47 (×2), 55, 84 (×2), 88 (×2), 89, 167, 181, 253 (×2), 254 (×2), 354, 359, 569, 571, 627 (×2), 627 (×2); ζ = 1/2: 39 (×4), 73 (×2), 86 (×4), 175 (×2), 253 (×4), 356 (×2), 570 (×2), 627 (×4)."]}, "run_times": {"this_calculation": ["The learned potential PET-OMat, relaxation, and finite-displacement phonons in a supercell (192 atoms, 48 displacements): 44 s on 4 vCPUs (AMD EPYC).", "phonopy, phonon spectrum and thermal properties from given force constants (8 atoms): 2 s on 4 vCPUs (AMD EPYC).", "phonopy, phonon dispersion from given force constants (8 atoms): 2 s on 4 vCPUs (AMD EPYC).", "Together these used 3.2 vCPU-minutes."]}}